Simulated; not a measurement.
{"material": "amorphous Si₅₉Al₄₁ oxynitride with 54% N", "family": "silicate glasses and oxynitrides", "design": {"base": "Si", "second": "Al", "second_percent": 41, "third": null, "third_percent": 0, "fourth": null, "fourth_percent": 0, "nitrogen": 54}, "nominal_atomic_percent": {"Al": 16.99, "N": 31.62, "O": 26.94, "Si": 24.45}, "method": "One cell of this glass, which learned potentials quenched from the melt and DFT then relaxed. One cell's values scatter about the glass's. Springs kept the hot anions from pairing. So fast a quench leaves more disorder than a real glass has, and the composition may really crystallise or unmix. VASP then calculated the cells in r²SCAN+rVV10 at one k-point, without spin. A cell counts as relaxed if no force is over 0.15 eV/Å. A learned potential proposes how the ions follow a strain or a field, and directions in which it slides are pinned. That can leave one cell's modulus a fifth too high. The moduli are Voigt's averages, an upper bound. Neighbours are counted within 1.32 times the cation's usual distance to its three nearest anions, and their means are over the cations. The mean bond length averages each kind of bond's median. The formation energy is from the elements' crystals and molecules, whose runs had their own cutoff and k-meshes, with no correction. The electrons' responses are plain r²SCAN's. The spectrum is of independent electrons on a finer mesh, with the empty bands raised by HSE06's shift. Tauc's line is fitted where α is 30,000 to 200,000 per cm, and no gap is given where it ends well below the cells' lowest transitions. The index is at 633 nm, from ε∞ in a finite field, with that spectrum's dispersion.", "check_against_measurements": {"summary": "Against measurements on dense films and bulk glasses of oxides and oxynitrides, this method's mean error, and its root-mean-square error in a change, were: density 1% low and 5% (45 cases); Young's modulus 18% low and 21% (29 cases); index 1% high and 3% (34 cases); dielectric constant κ 3% low and 37% (76 cases); Tauc gap 13% low and 23% (31 cases, and 1 with no value). Over amorphous materials of all sorts, they were 1% high and 2% for 50 bond lengths, and 1% high and 13% for 53 coordination numbers. No formation energy or thermal conductivity was compared.", "properties": {"density": {"bar": "met", "least_change_taken_as_resolved": "12%"}, "Young's modulus": {"bar": "missed, with an error in a change of 21% (23% among films), against a bar of 11% and 64% for predicting no change", "least_change_taken_as_resolved": "26%"}, "refractive index": {"bar": "missed, with an error in a change of 4.1% among films, against a bar of 3.5% and 19% for predicting no change", "least_change_taken_as_resolved": "7%"}, "dielectric constant κ": {"bar": "missed, with an error in a change of 37% (45% among films), against a bar of 15% and 90% for predicting no change", "least_change_taken_as_resolved": "45%"}, "Tauc gap": {"bar": "missed, with an error in a change of 23%, against a bar of 9% and 39% for predicting no change", "least_change_taken_as_resolved": "26%"}, "mean bond length": {"bar": "missed, with an error in a change of 2.7% among films, against a bar of 2% and 22% for predicting no change", "least_change_taken_as_resolved": "4%"}, "mean coordination number": {"bar": "missed, with an error in a change of 13% (15% among films), against a bar of 10% and 69% for predicting no change", "least_change_taken_as_resolved": "17%"}}}, "atoms_in_the_cell": {"Al": 17, "N": 31, "O": 27, "Si": 24}, "density_g_per_cm3": 2.921, "youngs_modulus_gpa": 184.712, "mean_coordination": 4.024, "mean_bond_length_angstrom": 1.752, "formation_energy_ev_per_atom": -2.0, "static_dielectric_constant": 7.929, "refractive_index": 1.832, "tauc_gap_ev": 5.332, "bulk_modulus_gpa": 123.484, "shear_modulus_gpa": 73.844, "electronic_dielectric_constant": 3.284, "hse06_gap_between_levels_at_gamma_ev": 4.199, "failures": [], "structure_from_the_learned_potential": {"cubic_cell_side_angstrom": 10.456, "positions_angstrom": {"Al": [[9.339, 2.29, 6.449], [3.683, 7.373, 0.561], [9.036, 5.342, 6.619], [10.406, 3.71, 9.076], [8.442, 9.918, 6.636], [0.232, 2.793, 3.672], [10.348, 9.171, 4.872], [5.266, 9.368, 6.229], [3.969, 6.885, 8.418], [4.427, 3.058, 1.603], [0.406, 5.772, 4.685], [3.073, 1.516, 3.952], [2.962, 9.84, 2.154], [6.867, 1.569, 0.075], [9.856, 7.84, 2.0], [0.103, 0.549, 8.7], [6.903, 8.138, 1.805]], "N": [[1.606, 4.573, 8.619], [3.45, 5.707, 2.739], [9.165, 2.591, 4.645], [8.339, 5.231, 2.079], [6.153, 6.3, 3.648], [2.7, 8.117, 1.835], [8.855, 10.275, 4.867], [1.638, 9.473, 5.55], [6.083, 6.001, 6.359], [1.71, 7.052, 4.447], [5.753, 7.236, 8.678], [9.15, 9.437, 8.515], [10.237, 1.993, 9.892], [9.503, 1.11, 2.309], [7.919, 2.864, 0.767], [5.918, 1.848, 9.026], [5.456, 7.002, 1.09], [2.642, 7.007, 7.156], [2.899, 1.503, 5.737], [8.392, 6.664, 7.757], [0.232, 1.145, 6.936], [7.722, 7.881, 0.159], [3.724, 3.224, 10.37], [9.928, 9.185, 0.761], [3.527, 3.035, 3.145], [0.471, 6.289, 2.216], [5.479, 0.727, 6.418], [8.981, 5.729, 4.793], [4.327, 8.034, 5.328], [4.118, 0.254, 3.194], [4.128, 4.978, 5.235]], "O": [[1.388, 4.264, 4.202], [6.932, 5.215, 10.132], [0.383, 5.64, 6.48], [3.514, 8.33, 9.557], [9.325, 3.775, 7.507], [7.937, 1.304, 7.141], [3.421, 5.95, 9.973], [0.163, 9.056, 3.11], [8.275, 7.65, 2.903], [0.416, 7.136, 8.576], [3.735, 9.879, 7.555], [10.424, 3.461, 1.953], [4.262, 4.784, 8.048], [5.731, 4.364, 1.783], [6.27, 9.617, 2.207], [5.53, 1.622, 1.368], [1.51, 10.053, 9.026], [1.606, 0.335, 1.698], [3.462, 1.98, 8.12], [6.056, 3.29, 6.726], [6.886, 1.282, 3.566], [3.816, 0.377, 10.104], [1.188, 1.349, 4.143], [7.727, 0.131, 0.018], [6.87, 8.705, 6.662], [9.688, 8.388, 6.329], [9.91, 4.852, 10.36]], "Si": [[3.888, 1.007, 6.899], [3.043, 9.796, 9.086], [0.098, 10.263, 1.915], [1.348, 6.055, 7.744], [2.554, 7.98, 5.665], [1.4, 0.712, 5.78], [9.506, 2.256, 0.969], [5.706, 0.551, 2.706], [3.151, 4.437, 9.309], [5.103, 4.591, 6.64], [6.541, 6.803, 10.099], [4.288, 1.864, 9.509], [3.102, 4.434, 3.938], [7.947, 6.099, 3.541], [7.321, 4.379, 1.017], [9.999, 5.042, 1.486], [9.609, 7.872, 7.891], [6.386, 1.799, 7.377], [6.834, 7.139, 7.378], [8.59, 9.285, 10.169], [8.527, 1.165, 3.889], [5.093, 6.487, 5.047], [2.089, 6.881, 2.788], [5.136, 5.855, 2.334]]}}, "structure_relaxed_by_dft": {"cubic_cell_side_angstrom": 10.435, "positions_angstrom": {"Al": [[9.313, 2.287, 6.442], [3.668, 7.348, 0.546], [9.01, 5.328, 6.607], [10.39, 3.693, 9.051], [8.405, 9.881, 6.623], [0.223, 2.801, 3.681], [10.332, 9.159, 4.868], [5.239, 9.341, 6.248], [3.968, 6.847, 8.386], [4.413, 3.056, 1.606], [0.402, 5.773, 4.677], [3.043, 1.509, 3.93], [2.962, 9.846, 2.088], [6.855, 1.552, 0.086], [9.841, 7.828, 1.997], [0.099, 0.55, 8.681], [6.883, 8.123, 1.792]], "N": [[1.606, 4.545, 8.583], [3.444, 5.706, 2.734], [9.127, 2.597, 4.643], [8.326, 5.22, 2.071], [6.145, 6.289, 3.638], [2.692, 8.112, 1.816], [8.836, 10.256, 4.864], [1.635, 9.47, 5.551], [6.078, 5.985, 6.342], [1.706, 7.052, 4.436], [5.741, 7.229, 8.653], [9.136, 9.421, 8.496], [10.222, 1.986, 9.875], [9.471, 1.106, 2.314], [7.905, 2.854, 0.766], [5.903, 1.828, 9.018], [5.442, 6.993, 1.079], [2.64, 6.984, 7.132], [2.904, 1.524, 5.721], [8.384, 6.654, 7.746], [0.249, 1.179, 6.935], [7.721, 7.852, 0.156], [3.706, 3.207, 10.356], [9.917, 9.169, 0.763], [3.499, 3.034, 3.132], [0.469, 6.277, 2.218], [5.483, 0.718, 6.408], [8.961, 5.718, 4.785], [4.319, 8.025, 5.318], [4.096, 0.249, 3.181], [4.126, 4.966, 5.22]], "O": [[1.378, 4.263, 4.203], [6.912, 5.196, 10.103], [0.373, 5.639, 6.469], [3.503, 8.295, 9.519], [9.299, 3.768, 7.502], [7.934, 1.287, 7.148], [3.409, 5.925, 9.95], [0.168, 9.044, 3.113], [8.257, 7.638, 2.887], [0.426, 7.121, 8.573], [3.733, 9.856, 7.529], [10.404, 3.451, 1.958], [4.262, 4.777, 8.031], [5.721, 4.356, 1.778], [6.258, 9.606, 2.188], [5.51, 1.621, 1.36], [1.499, 10.02, 8.99], [1.596, 0.365, 1.684], [3.449, 1.953, 8.122], [6.057, 3.277, 6.721], [6.859, 1.289, 3.565], [3.797, 0.345, 10.105], [1.173, 1.356, 4.142], [7.724, 0.126, 0.016], [6.857, 8.687, 6.65], [9.682, 8.372, 6.315], [9.899, 4.835, 10.335]], "Si": [[3.894, 1.02, 6.877], [3.03, 9.758, 9.055], [0.095, 10.249, 1.916], [1.349, 6.037, 7.728], [2.545, 7.975, 5.659], [1.404, 0.731, 5.78], [9.487, 2.246, 0.969], [5.681, 0.552, 2.704], [3.144, 4.411, 9.285], [5.103, 4.577, 6.617], [6.53, 6.789, 10.069], [4.276, 1.84, 9.514], [3.09, 4.429, 3.932], [7.932, 6.087, 3.532], [7.308, 4.368, 1.011], [9.983, 5.032, 1.482], [9.602, 7.857, 7.877], [6.38, 1.786, 7.373], [6.829, 7.122, 7.363], [8.585, 9.257, 10.15], [8.497, 1.169, 3.89], [5.083, 6.482, 5.034], [2.086, 6.883, 2.781], [5.126, 5.851, 2.328]]}}, "run_times": ["melt and quench on the learned potential PET-MAD-S 1.6 (with VASP's single points, to correct its pressure), 6 runs (94 to 99 atoms): 6,907 to 8,104 s each on 4 vCPUs (AMD EPYC).", "r²SCAN+rVV10 relaxation in VASP, 6 runs (94 to 99 atoms): 170 to 372 s each on 16 vCPUs (AMD EPYC, Intel Xeon).", "r²SCAN response to a field in VASP, 4 runs (99 atoms): 734 to 982 s each on 16 vCPUs (AMD EPYC).", "r²SCAN+rVV10 force constants in VASP, 4 runs (99 atoms): 424 to 783 s each on 16 vCPUs (AMD EPYC).", "r²SCAN+rVV10 elastic constants in VASP, 6 runs (94 to 99 atoms): 501 to 1,068 s each on 16 vCPUs (AMD EPYC, Intel Xeon).", "HSE06 levels in VASP, 4 runs (99 atoms): 110 to 130 s each on 16 vCPUs (AMD EPYC).", "r²SCAN optical spectrum in VASP, 4 runs (99 atoms): 496 to 602 s each on 16 vCPUs (AMD EPYC)."]}